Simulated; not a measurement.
{"property": "capture of carriers at a defect's level", "host": "crystalline InGaZnO₄, with Ga and Zn ordered in rows", "formula": "InGaZnO4", "space_group": "P2/m", "defect": "Al on a site of Zn next to a vacancy of O", "symbol": "Al_Zn–v_O", "level": "(+2/+1)", "lies_on": "site 4 of O's 4 kinds (3 In and 1 Zn at a mean 2.12 Å in the crystal)", "method": "Every value is calculated by DFT, and not measured, in our plane-wave PAW DFT code. Each is under its method's name: the screened hybrid HSE06; DD-r²SCAN, which is r²SCAN with a share of 1/ε∞ = 0.247 of unscreened exact exchange; the middle-range hybrid HISS; or plain r²SCAN, whose gap is too narrow. The cell has 168 sites, on r²SCAN's lattice, with one mean-value k-point and smooth cutoffs centred on 510 eV (HSE06 and HISS) and 540 eV (DD-r²SCAN and r²SCAN). Each charge's start came from a search of many sites, shapes and spins in r²SCAN and HSE06, on an earlier build. HSE06 relaxed those starts. To find two states that a downhill path joins, one charge's structure is then given the other charge and relaxed. Each method relaxed both states at those spins, and followed each along the line through the minima, with closed shells kept unpolarised. Lower electronic states were searched for at both minima's structures, and not at the other points. The points take a looser SCF tolerance than the default, which moved a test's energy by under 0.2 meV. Where the carrier leaves its orbital on the defect, the difference of the two curves is extended as a straight line. Levels have Kumagai and Oba's correction (Phys. Rev. B 89, 195205), and count from that method's own band edges. The ions beyond the cell are added, as a second vibration that a point charge displaces, to the relaxation energies, Huang–Rhys factors, light, barriers and cross-sections. Cross-sections follow Alkauskas, Yan and Van de Walle (Phys. Rev. B 90, 075202), on each method's anharmonic curves. All take HSE06's electron–phonon coupling with the bands within 26 meV of the edge, uncorrected for the cell's charge, and a point charge's Sommerfeld factor at HSE06's harmonic mean mass. That analysis is by our own code. There is no spin–orbit coupling, dispersion term, vibrational entropy or narrowing of the gap by vibrations.", "lab_check": {"result": "This kind missed most of the marks that were set before it was compared with measurements. Only its levels passed. The figures are HSE06's, mostly for Si, Ge and GaN, and no gate oxide or silicon nitride was checked.", "levels": "Passed in HSE06 and DD-r²SCAN, and missed in the other two. 55 of 57 were found, and missed by 0.13 eV on average (10% of the gap), and by up to 0.67. DD-r²SCAN's missed by 0.13, HISS's by 0.18 and r²SCAN's by 0.28. Differences within a host missed by 0.14 eV, which is 90% of their mean size, though those over 0.2 eV had the right sign in 93% of pairs. The only three in oxides (Ga₂O₃ and ZnO) were all about 0.4 eV too shallow (34 to 71% of their depth). HSE06's gaps of GaN and AlN are 8% too narrow, and the other hybrids' 5 to 16% too wide. Oxides' gaps may be further off.", "relaxation_energies": "Missed. 20 were too large by 0.17 eV on average (53% of the measured mean), as an offset and not a factor, and the other hybrids' were larger still. In GaN about 0.07 eV of that comes from how the measured ones are defined. Changes within a host were good to 28%, and those over 0.1 eV had the right sign in 96% of pairs. Ten phonon energies were 37% too low, largely as they leave out the ions beyond the cell.", "light": "Missed. All 16 energies were too low, by 0.45 eV on average (17%; DD-r²SCAN's missed by 12% and HISS's by 11%) and by up to 1.3 in ZnO, though changes over 0.2 eV within a host all had the right sign. Ten widths in GaN were within 11% on average, but their order was unreliable.", "cross_sections": "Missed badly. 30 of 44 got a value. The 16 that release under three times their relaxation energy were off by a median factor of 10, and by up to 10⁵. The other 14 were off by a median factor of about 6,000, and by up to 10¹⁰ or more, nearly all too low, as were all 7 at attractive centres.", "barriers": "Missed. The cross-sections' own had a value for only 11, which missed by 0.02 eV on average, or as much as their size. Of the 16 classical barriers on the curves, 8 were under 0.1 eV, and the rest were 0.12 to 2.3 eV. So a high barrier or a small cross-section here doesn't show that the real capture is slow."}, "known_error": "A random sample, of 69 levels of 25 defects, was repeated in HSE06 in a cell about twice as large, at one k-point. In gaps over 2 eV the levels moved by 0.3% of the gap on average, the relaxation energies by 1.5% of their mean and the barriers by 5% of theirs. In narrower gaps those were 1.3%, 7% and 27%, the last mostly in a few cases. Cross-sections typically moved under twofold, but at worst by over 10⁵ (in Ge). By the later, fuller set of those repeats, about one in nine distances between the minima, and one in seven Huang–Rhys factors, moved by 10% or more. Searching 26 crossings in all coordinates changed their barriers by about 20% of their mean, and lowered 5 by over 0.1 eV. In a small cell, VASP's HSE06 repeated 172 sums of the two relaxation energies to 0.3% of their mean in the wider gaps, and to 0.5% in the narrower. In one more it ended in another electronic state, and was 55% higher. A barrier that rests on an extended curve is rough. Searching 61 defects again, with three times the random moves, found a lower state at 7 of their 183 stable charges (4%).", "definitions": "Q is the mass-weighted distance along the straight line from the higher charge's minimum (x = 0) to the lower's (x = 1). A charge's relaxation energy is its energy at the other's structure above its own minimum. Its phonon energy is from the cell's curvature along Q about that minimum, and its Huang–Rhys factor counts the phonons in its relaxation. A barrier on the curves is the least classical energy at which the two states meet, with the carrier at its band's edge. Tunnelling or a crossing off the line can make a real activation energy far lower, and a repulsive centre's field adds to it. Marcus's is (released − λ)²/4λ, for the mean relaxation energy λ, where the two are within twofold. A capture is inverted if it releases more than the final charge's relaxation energy. Light's energies are vertical ones, between the level and that band's edge. They're given where they lie in the gap and both charges keep the carrier on the defect, and don't show that it glows. A width is at half height, for a Gaussian. It takes one vibration along the line for all those in the cell, and so is narrower than they would give wherever soft and stiff ones both take part. A cross-section is for direct capture by many phonons alone, into one final structure, and is the coefficient over √(3kT/m), with the density-of-states mass. It leaves out capture through excited or hydrogen-like states, other vibrations, Auger capture and light, so a real one can be far larger. The carrier is taken to be in its band, though many oxides trap holes by themselves. A host's atom between the sites, with an empty site beside it, has sometimes just swung aside by about 1 Å, with its bonds whole. A small v is a vacancy.", "notes_with_values_in_HSE06_unless_they_name_another_method": ["Some of these results are doubtful; see the notes after them."], "band_gap_eV": {"HSE06": 3.02, "DD-r²SCAN": 4.08, "HISS": 4.04, "r²SCAN": 1.79}, "level_above_valence_band_eV": {"HSE06": 2.46, "DD-r²SCAN": 3.12, "HISS": 3.14, "r²SCAN": 1.5}, "distance_between_the_minima_u½Å": {"HSE06": 3.6, "DD-r²SCAN": 3.54, "HISS": 3.69, "r²SCAN": 3.4}, "longest_move_of_an_atom_Å": {"HSE06": 0.19, "DD-r²SCAN": 0.19, "HISS": 0.19, "r²SCAN": 0.18}, "part_of_each_relaxation_energy_from_ions_beyond_the_cell_eV": 0.26, "states": [{"charge": 2, "net_spin_μB": 1, "structure_in_HSE06": "One Al lies 0.41 Å from a 5-fold site of Zn, with 4 O at 1.75 to 1.84 Å. A 4-fold site of O is empty, 2.40 Å from the Al.", "relaxation_energy_eV": {"HSE06": 0.94, "DD-r²SCAN": 1.01, "HISS": 1.11, "r²SCAN": 0.8}, "phonon_energy_meV": {"HSE06": 19, "DD-r²SCAN": 21, "HISS": 22, "r²SCAN": 18}, "Huang_Rhys_factor": {"HSE06": 39.0, "DD-r²SCAN": 39.0, "HISS": 43.0, "r²SCAN": 34.0}}, {"charge": 1, "net_spin_μB": 0, "structure_in_HSE06": "One Al lies 0.38 Å from a 5-fold site of Zn, with 4 O at 1.75 to 1.87 Å. A 4-fold site of O is empty, 2.36 Å from the Al.", "relaxation_energy_eV": {"HSE06": 0.7, "DD-r²SCAN": 0.79, "HISS": 0.88, "r²SCAN": 0.57}, "phonon_energy_meV": {"HSE06": 20, "DD-r²SCAN": 22, "HISS": 22, "r²SCAN": 19}, "Huang_Rhys_factor": {"HSE06": 25.0, "DD-r²SCAN": 28.0, "HISS": 31.0, "r²SCAN": 21.0}}], "electron_capture": {"reaction": "Al_Zn–v_O(+2) + e⁻ → Al_Zn–v_O(+1)", "centre": "attractive", "energy_released_eV": {"HSE06": 0.55, "DD-r²SCAN": 0.96, "HISS": 0.9, "r²SCAN": 0.29}, "barrier_rests_on_an_extended_curve_in": "DD-r²SCAN", "barrier_on_the_curves_eV": {"HSE06": 0.01, "DD-r²SCAN": 0.01, "HISS": 0.0, "r²SCAN": 0.05}, "Marcus's_barrier_eV": {"HSE06": 0.02, "DD-r²SCAN": 0.0, "HISS": 0.0, "r²SCAN": 0.06}, "emitted_light_eV": {"DD-r²SCAN": 0.17}, "absorbed_light_that_frees_the_carrier_eV": {"HSE06": 1.49, "DD-r²SCAN": 1.97, "HISS": 2.01, "r²SCAN": 1.09}, "doubts_on_the_cross_section": "A value over 1.7e-13 cm² passes what s-wave scattering allows at 300 K, so it only shows that the capture is very fast.", "direct_multiphonon_cross_section_at_300_K_cm²": {"HSE06": 6.5e-12, "DD-r²SCAN": 6.4e-12, "HISS": 9.3e-12, "r²SCAN": 1.6e-12}, "its_range_among_the_hybrids_in_decades": 0.2, "in_HSE06": {"coupling_eV_per_u½Å": 0.17, "coupling_taken_at": "Al_Zn–v_O(+1)", "Sommerfeld_factor_at_300_K": 14.0, "coefficient_at_300_K_cm³_per_s": 0.00015, "cross_section_cm²": {"150 K": 1.5e-11, "450 K": 3.9e-12}, "its_activation_energy_near_300_K_eV": -0.03}}, "hole_capture": {"reaction": "Al_Zn–v_O(+1) + h⁺ → Al_Zn–v_O(+2)", "centre": "repulsive", "energy_released_eV": {"HSE06": 2.46, "DD-r²SCAN": 3.12, "HISS": 3.14, "r²SCAN": 1.5}, "Marcus's_barrier_eV": {"HSE06": 0.83, "DD-r²SCAN": 1.37, "HISS": 1.16, "r²SCAN": 0.24}, "emitted_light_eV": {"HSE06": 1.53, "DD-r²SCAN": 2.11, "HISS": 2.03, "r²SCAN": 0.7}, "its_width_at_0_K_eV": {"HSE06": 0.44, "DD-r²SCAN": 0.45, "HISS": 0.46, "r²SCAN": 0.41}, "absorbed_light_that_frees_the_carrier_eV": {"DD-r²SCAN": 3.91, "HISS": 4.02}, "direct_multiphonon_cross_section_at_300_K_cm²": {"HSE06": "under 1e-24", "DD-r²SCAN": "under 1e-24", "HISS": "under 1e-24", "r²SCAN": 3.3e-21}, "in_HSE06": {"coupling_eV_per_u½Å": 0.0022, "coupling_taken_at": "Al_Zn–v_O(+2)", "Sommerfeld_factor_at_300_K": 0.00055}}, "agreement_between_methods": {"the_level_lies": {"in the gap's upper half": "HSE06, DD-r²SCAN, HISS and r²SCAN"}, "the_lower_barrier_on_the_curves_is": {"the electron's": "HSE06, DD-r²SCAN, HISS and r²SCAN"}, "the_electron's_capture_is": {"not inverted": "HSE06 and r²SCAN", "inverted": "DD-r²SCAN and HISS"}, "the_hole's_capture_is": {"inverted": "HSE06, DD-r²SCAN, HISS and r²SCAN"}, "range_of_λ_among_the_hybrids_as_percent_of_its_mean": 19}, "atoms_in_HSE06": {"orbital_that_takes_the_carrier": "By Löwdin's projections at x = 0.5 and one k-point, which can make like atoms differ, it has 15% on In1 (mostly p), 12% on In2 (mostly p), 11% on In3 (mostly p), 6% on O5 (mostly p), 6% on O7 (mostly p) and 6% on O6 (mostly p), and 9% on the half of the atoms that is furthest from the defect.", "bonds_and_near_distances_that_change_most_Å_from_+2_to_+1": ["In3–In1 3.407 → 3.162", "In2–In1 3.387 → 3.152", "In2–In3 3.423 → 3.210", "Zn2–O13 2.324 → 2.416", "O10–Zn4 2.397 → 2.313", "In1–O8 2.116 → 2.197", "Zn1–O11 2.340 → 2.413", "In2–O9 2.128 → 2.192", "Zn3–O12 2.298 → 2.362"], "shortest_distances_between_a_vacancy's_neighbours_Å": ["In–In 3.39 → 3.15 (3.32 in the perfect crystal)", "In–In 3.41 → 3.16 (3.32 in the perfect crystal)", "In–In 3.42 → 3.21 (3.30 in the perfect crystal)", "In–Al 3.94 → 3.80 (3.54 in the perfect crystal)", "In–Al 3.97 → 3.81 (3.54 in the perfect crystal)", "In–Al 4.01 → 3.80 (3.57 in the perfect crystal)"], "columns": "atom | place at x = 0, in Å from the defect's middle | move to x = 1, in Å | moments at x = 0 and 1, in μB | Bader charges likewise", "nearest_atoms": ["Al1 | 0.03 0.01 1.20 | -0.01 0.00 -0.04 | 0.04 0.00 | 2.55 2.55", "O1 | 1.53 -0.81 0.86 | 0.01 0.00 0.05 | 0.02 0.00 | -1.52 -1.52", "O2 | 0.06 1.73 0.85 | -0.01 0.02 0.05 | 0.02 0.00 | -1.52 -1.52", "O3 | -1.50 -0.87 0.93 | -0.02 -0.01 0.03 | 0.02 0.00 | -1.51 -1.52", "O4 | 0.10 0.06 3.04 | -0.01 0.00 -0.01 | 0.00 0.00 | -1.46 -1.46", "In1 | -1.69 -0.98 -2.28 | 0.13 0.08 0.12 | 0.17 0.00 | 1.74 1.50", "In2 | 1.69 -0.99 -2.23 | -0.11 0.06 0.07 | 0.14 0.00 | 1.78 1.64", "In3 | -0.01 1.98 -2.25 | -0.01 -0.13 0.07 | 0.13 0.00 | 1.80 1.65", "O5 | 1.62 0.94 -3.16 | 0.06 0.03 -0.06 | 0.06 0.00 | -1.28 -1.30", "O6 | -1.64 0.94 -3.31 | -0.06 0.03 -0.07 | 0.06 0.00 | -1.31 -1.32", "O7 | -0.01 -1.90 -3.31 | 0.00 -0.06 -0.07 | 0.06 0.00 | -1.31 -1.32", "O8 | -3.33 -1.93 -3.23 | 0.08 0.05 0.05 | 0.00 0.00 | -1.31 -1.31", "O9 | 3.34 -1.91 -3.21 | -0.06 0.04 0.03 | 0.00 0.00 | -1.31 -1.31", "O10 | -1.63 -0.93 -5.44 | 0.00 0.00 -0.07 | 0.00 0.00 | -1.34 -1.34", "Zn1 | 3.30 -1.92 -5.19 | -0.02 0.01 0.04 | 0.00 0.00 | 1.36 1.35", "Zn2 | -3.34 -1.94 -5.23 | 0.02 0.02 0.06 | 0.00 0.00 | 1.36 1.35", "Zn3 | 0.00 3.83 -5.22 | 0.00 -0.03 0.04 | 0.00 0.00 | 1.36 1.36", "Zn4 | -1.71 -0.98 -7.83 | 0.00 0.00 0.01 | 0.00 0.00 | 1.36 1.36", "O11 | 3.21 -1.96 -7.53 | 0.01 0.00 -0.04 | 0.00 0.00 | -1.34 -1.35", "O12 | -0.08 3.78 -7.52 | 0.00 0.01 -0.02 | 0.00 0.00 | -1.33 -1.34", "O13 | -3.41 -1.99 -7.55 | -0.01 0.00 -0.03 | 0.00 0.00 | -1.33 -1.34"]}, "curves_in_HSE06": {"columns": "x | Q in u½Å | the cell's energy in eV above its own minimum, of Al_Zn–v_O(+2) | of Al_Zn–v_O(+1). Brackets mark a point that the curve leaves out, as one charge's electrons are changing their state there or before it, and a dash one that wasn't obtained.", "points": ["-2.56 | -9.22 | 2.624 | –", "-2.20 | -7.91 | 1.798 | (2.575)", "-1.14 | -4.10 | 0.484 | (1.206)", "-0.47 | -1.71 | 0.112 | (0.753)", "0.00 | 0.00 | 0.000 | 0.437", "0.25 | 0.90 | 0.039 | 0.276", "0.50 | 1.80 | 0.160 | 0.136", "0.75 | 2.70 | 0.372 | 0.037", "1.00 | 3.60 | 0.678 | 0.000", "1.50 | 5.39 | 1.574 | 0.176", "1.90 | 6.85 | 2.589 | 0.622", "2.32 | 8.37 | (3.885) | 1.415", "2.76 | 9.92 | (5.269) | 2.614"]}, "host_crystal": {"primitive_cell_Å": ["6.6346 0.0248 0.0275", "-1.6479 2.8543 0.0000", "1.6985 0.9806 8.6074"], "supercell_matrix": [[-2, -3, 1], [0, 3, -1], [-1, -3, -1]], "nearest_image_Å": 13.2, "means_over_directions_in_r²SCAN": {"optical_permittivity": 4.05, "static_permittivity": 11.9, "mean_longitudinal_optical_phonon_meV": 70}, "masses_of_one_band_and_valley_in_HSE06": {"electron": {"density_of_states": 0.25, "harmonic_mean": 0.25}, "hole": {"density_of_states": 2.1, "harmonic_mean": 1.7}}}, "notes_on_the_results": {"notes_with_values_in_HSE06_unless_they_name_another_method": ["Al_Zn–v_O(+2) is never the lowest charge (a negative U), by at least 0.15 eV: +3 and +1 are equal at 2.34 eV from the valence band's edge, though their lowest states and its own aren't all on one kind of site.", "This Al_Zn–v_O(+1) lies 0.27 eV above the lowest that was found at that charge, which lies on site 3 of O's 4 kinds (2 Ga and 2 Zn at a mean 2.03 Å in the crystal). The level between the two charges' lowest states, which needs a change of site, is at 2.19 eV from the valence band's edge.", "In the search for starts this pair at +2 and +1 lay above its separated parts at every Fermi level, so there it isn't bound, and would last only while they can't move."]}, "run_times": ["HSE06 relaxation and search for lower electronic states in our DFT code, 4 runs (167 atoms): 20 to 42 s each on one H200.", "HSE06 in our DFT code: both charges' relaxations, the points of both curves, and the searches for lower electronic states (167 atoms): 184 s on one H200.", "HSE06 relaxation of the perfect supercell, and band edges in the primitive cell, in our DFT code (168 atoms): 20 s on one H200.", "HSE06 electron–phonon couplings with the band edges in our DFT code (167 atoms): 150 s on one H200.", "DD-r²SCAN in our DFT code: both charges' relaxations, the points of both curves, and the searches for lower electronic states (167 atoms): 290 s on one H200.", "DD-r²SCAN relaxation of the perfect supercell, and band edges in the primitive cell, in our DFT code (168 atoms): 27 s on one H200.", "HISS in our DFT code: both charges' relaxations, the points of both curves, and the searches for lower electronic states (167 atoms): 235 s on one H200.", "HISS relaxation of the perfect supercell, and band edges in the primitive cell, in our DFT code (168 atoms): 41 s on one H200.", "r²SCAN in our DFT code: both charges' relaxations, the points of both curves, and the searches for lower electronic states (167 atoms): 1,053 s on 32 vCPUs (Intel Xeon).", "r²SCAN relaxation of the perfect supercell, and band edges in the primitive cell, in our DFT code (168 atoms): 18 s on 32 vCPUs (AMD EPYC)."]}